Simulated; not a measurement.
{"formula": "CaBi2O6", "space_group": "P-31m", "property": "orbital make-up of the electronic states", "method": {"name": "r²SCAN, with Löwdin's projections of the states", "program": "our DFT code", "known_error": "In our tests on 61 crystals, our DFT code and VASP agreed within 0.05 eV on a centre and 1 point on a share nine times in ten, but another choice of orbitals often changes a share by 10 to 60% of itself, and typically moves a centre by 0.1 eV, or by 0.3 for an early metal's d and 0.7 for a metal's p."}, "notes": ["Our DFT code projects the states on free atoms' orbitals, made orthogonal by Löwdin's method, and our own script averages over energy, so counts and shares are approximate.", "A shell's centre is the mean energy of the middle 80% of its filled states, over all its element's atoms, and its marks are the means around their 10% and 90% points. Its count includes its share of the bonds, so a formally empty shell has one too.", "What a shell has below the lowest energy that is counted, as in the 2s bands of N, O and F, is left out, so its count can be short.", "Energies are from the valence-band top, and states are counted down to −12 eV, or −17 for Bi 6s. A shell may have gaps between its marks, so its centre is a mean and needn't be a level. Weight in a distant band can pull a mark far out, and the centre too.", "The shares of the highest filled and the lowest empty state are means over any states that are degenerate with them. Those within 0.3 eV can differ, since a flatter band nearby can outweigh that state.", "The rest of the states lies in shells that aren't named, such as most elements' outer s, or in no orbital, as between the atoms. Most metals' empty p shells aren't projected on, so their neighbours' counts and shares take in part of that weight.", "The empty d shell of Ca is projected on for the shares, and not for the counts.", "The d shell of Ca is wide enough to take in part of the neighbours' states, so its weight in the filled states can be too high.", "These states are calculated without spin–orbit coupling, which would split Bi 6p.", "The remaining notes are on the crystal's structure and ground state.", "The gap in r²SCAN is typically 20 to 30% too narrow, by our tests."], "caution": "The crystal's structure or ground state is in some doubt; see the notes after the results.", "values": {"filled_shells": {"Bi 6s": {"electrons_per_atom": 1.0, "centre_eV": -8.35, "lower_mark_eV": -9.4, "upper_mark_eV": -7.3}, "Bi 6p": {"electrons_per_atom": 1.1, "centre_eV": -3.51, "lower_mark_eV": -4.3, "upper_mark_eV": -2.1}, "O 2p": {"electrons_per_atom": 5.0, "centre_eV": -1.6, "lower_mark_eV": -4.5, "upper_mark_eV": -0.3}}, "shares_within_0.3_eV_of_the_valence_band_top_percent": {"O 2p": 98, "Ca 3d": 1, "the rest": 1}, "shares_within_0.3_eV_of_the_conduction_band_bottom_percent": {"O 2p": 48, "Bi 6s": 24, "the rest": 27}, "shares_of_the_highest_filled_state_percent": {"O 2p": 98, "Ca 3d": 1, "the rest": 1}, "shares_of_the_lowest_empty_state_percent": {"O 2p": 44, "Bi 6s": 24, "the rest": 32}}, "structure": {"cell": {"a": 5.534, "c": 5}, "sites": [["Ca", "1a", 0, 0, 0], ["Bi", "2d", "1/3", "2/3", 0.5], ["O", "6k", 0.36, 0, 0.2713]], "relaxed_in": "r²SCAN", "starting_structure": "a calculated one from the Open Quantum Materials Database"}, "ground_state": {"method": "r²SCAN", "program": "our DFT code", "energy_above_hull_meV_per_atom": 28, "magnetic_order": "none"}, "notes_on_the_results": {"notes": ["The remaining notes are on the crystal's structure and ground state.", "Learned potentials relaxed some other structures of this formula and put them higher, and DFT didn't calculate them, so one may still be lower."]}, "run_times": {"this_property": ["Our DFT code, r²SCAN single point with density of states, 2 runs (9 atoms, 180 k-points, 1,584-point k-mesh for the density of states): 9 to 10 s each on 16 vCPUs.", "Of these, the runs added for the analysis of the shells used 2.4 vCPU-minutes.", "Of these, the runs added for the analysis of the band edges used 2.7 vCPU-minutes."]}}